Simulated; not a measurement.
{"formula": "NbVO4", "space_group": "C222_1", "property": "Bader charges", "method": {"name": "r²SCAN+U (U = 1 eV on V), with Bader's analysis of the density", "program": "our DFT code", "known_error": "In our tests on over 100 crystals, our DFT code's and VASP's mean charges of an element differed by 0.01 e in the median, and by about 0.3 e at most, in perchlorates, where our DFT code's match a calculation with all the electrons."}, "notes": ["A Bader charge is not an oxidation state: in a salt it's usually smaller, and in an alloy it also counts how the atoms share the space.", "Our own script averages the atoms' charges, and gives any maximum of the density on a bond between two like atoms of a non-metal or metalloid to those atoms.", "The remaining notes are on the crystal's structure and ground state.", "In our tests on oxides, the gap in r²SCAN with a U missed measured ones by 0.5 eV on average, and was about as often too wide as too narrow.", "r²SCAN+U can choose the wrong magnetic order, or give one to a crystal that really has none."], "caution": "The crystal's structure or ground state is in some doubt; see the notes after the results.", "values": {"mean_charges_e": {"Nb": 2.9, "V": 1.97, "O": -1.22}, "mean_basin_volumes_Å3": {"Nb": 9.0, "V": 8.2, "O": 14.0}}, "structure": {"cell": {"a": 5.502, "b": 5.526, "c": 9.658}, "sites": [["Nb", "4b", 0, 0.2287, 0.25], ["V", "4a", 0.7386, 0, 0], ["O", "8c", 0.0021, 0.2448, 0.0441], ["O", "8c", 0.2456, 0.5036, 0.7847]], "relaxed_in": "r²SCAN+U (U = 1 eV on V)", "starting_structure": "a calculated one from the Materials Project"}, "ground_state": {"method": "r²SCAN+U", "program": "our DFT code", "energy_above_hull_meV_per_atom": 62, "magnetic_order": "ferromagnetic"}, "notes_on_the_results": {"notes": ["The remaining notes are on the crystal's structure and ground state.", "The crystal lies 62 meV per atom above another structure of this formula, one from OQMD in space group C2/m."]}, "run_times": {"this_property": ["Our DFT code, r²SCAN+U single point with Bader charges (12 atoms, 256 k-points, spin-polarised): 80 s on 4 vCPUs (AMD EPYC)."]}}